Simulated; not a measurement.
{"material": "amorphous Nb₀.₇Si₀.₃O₂.₃₅ on InAlAs₂", "family": "amorphous insulators on silicon, germanium and other cubic channels", "design": {"channel": "InAlAs2", "host": "Nb", "guest": "Si", "share": 0.3, "nitrogen": 0}, "what": "one periodic stack of amorphous Nb₀.₇Si₀.₃O₂.₃₅ and InAlAs₂(001), with two interfaces", "formula": "Al24In24Nb30As40O113Si13", "method": "A stack is periodic, with two abrupt interfaces on InAlAs₂(001), and has no native oxide, interlayer, hydrogen or fixed charge. Both of the channel's faces end in Al and In. The insulator has just enough extra anions to take the electrons of the faces' cut bonds. The channel is an unstrained, ordered cell of eight atoms, and not a random alloy. The insulator was melted and quenched between the faces by the learned potential PET-MAD, with every mass set to 25 u, under restraints that keep the channel whole, its back bonds free of anions, the anions apart and the film unpolarised. Then r²SCAN relaxed it for up to about eight steps at one k-point, with the channel's inner planes held, and lined up the two sides by the potentials at their atoms. The insulator's edges are medians over 6 cells of the glass alone, which PET-MAD quenched and r²SCAN relaxed. They are from PBE0 with 1/ε∞ of exact exchange, in one snapshot of PET-MAD's zero-point and 300 K vibrations. The channel's edges are HSE06's at r²SCAN's lattice, with the valence edge raised as spin–orbit coupling raises r²SCAN's. The code is our DFT code, but for the channel's lattice and spin–orbit shift and the glass's ε∞, which are VASP's.", "check_against_measurements": {"summary": "This method failed its check, against internal photoemission from one group on 12 channels and photoemission from seven groups on silicon. Between channels, a change in the insulator's conduction edge over the channel's valence edge was 0.68 eV off (root mean square), where 0.5 was allowed and predicting no change gives 0.70. A change of insulator was 0.69 eV off for electrons, against 0.64, and 0.87 for holes, against 0.92. Without silica, both were about twice as far off as predicting no change. Against internal photoemission, the conduction edges of insulators other than silica lay 0.5 eV too low on silicon, on average, and 0.5 eV too high on germanium. Barriers for holes were 0.7 eV too high on average, and Al₂O₃'s and HfO₂'s on silicon 0.9 to 2.3 eV too high. Nine of the alloy channels weren't compared, SiGe among them. The channel's gap, which the barrier for electrons subtracts, is unchecked, as are the density, the permittivity and the bonds.", "properties": {}}, "caveats": ["The potential feels no long-range field, and it sets where the ions near the interface end up, and so the interface's dipole. Melting eight pairs again in r²SCAN moved their mean barriers by up to 0.7 eV, and the standard errors leave that out.", "A stack has a gap if r²SCAN gives it over 0.3 eV at its one k-point. The others are averaged in, and the mean is unsound if they are the majority.", "By our own rule, a cell is partly crystallised if its cations' strongest Bragg peak is over half a perfect crystal's. Glassy ones have 0.15 to 0.4 of it, and some lie between.", "The hybrid's gaps of these glasses can miss those of real films by about 2 eV either way. Silica's is 9.9 eV against a measured 8.9 (Afanas'ev and Stesmans, 2000)."], "this_stack": {"electron_barrier_ev": 0.409, "hole_barrier_ev": 3.943, "r2scan_gap_at_one_k_point_ev": 0.739}, "mean_of_all_stacks": {"electron_barrier_ev": 0.411, "hole_barrier_ev": 3.941, "percent_with_a_gap": 90.0}, "partly_crystallised": false, "strongest_bragg_peak_of_the_cations": 0.169, "mean_atom_of_the_channel_faces": {"bonds_to_insulator_anions": 2.25, "bonds_to_insulator_cations": 0.188, "bonds_along_the_face": 0.0, "share_with_under_four_bonds": 0.125}, "largest_force_left_ev_angstrom": 0.078, "quench_ps": 13.8, "structure_from_learned_potential": {"lattice_angstrom": [[11.771, 0.0, 0.0], [0.0, 11.771, 0.0], [0.0, 0.0, 36.244]], "sites_fractional": [["Al", 0.984, 0.9548, 0.428], ["In", 0.27, 0.2601, 0.3884], ["Al", 0.0158, 0.5022, 0.41], ["In", 0.2451, 0.7495, 0.3949], ["Al", 0.5101, 0.9704, 0.4339], ["In", 0.7736, 0.2828, 0.3916], ["Al", 0.5468, 0.5371, 0.4185], ["In", 0.7645, 0.7534, 0.3971], ["As", 0.1079, 0.3777, 0.3625], ["As", 0.414, 0.1148, 0.368], ["As", 0.1049, 0.8976, 0.3685], ["As", 0.3906, 0.6173, 0.3629], ["As", 0.6055, 0.3961, 0.3642], ["As", 0.8995, 0.1205, 0.3677], ["As", 0.606, 0.885, 0.3714], ["As", 0.9051, 0.627, 0.3611], ["Al", 0.9959, 0.2441, 0.3238], ["In", 0.257, 0.0082, 0.3268], ["Al", 0.0071, 0.7617, 0.3244], ["In", 0.2502, 0.5033, 0.3231], ["Al", 0.5048, 0.2544, 0.3254], ["In", 0.7501, 0.0049, 0.3278], ["Al", 0.5004, 0.753, 0.3262], ["In", 0.7551, 0.5085, 0.3245], ["As", 0.1142, 0.125, 0.2842], ["As", 0.3858, 0.375, 0.2842], ["As", 0.1142, 0.625, 0.2842], ["As", 0.3858, 0.875, 0.2842], ["As", 0.6142, 0.125, 0.2842], ["As", 0.8858, 0.375, 0.2842], ["As", 0.6142, 0.625, 0.2842], ["As", 0.8858, 0.875, 0.2842], ["Al", 0.0, 0.0, 0.2436], ["In", 0.25, 0.25, 0.2436], ["Al", 0.0, 0.5, 0.2436], ["In", 0.25, 0.75, 0.2436], ["Al", 0.5, 0.0, 0.2436], ["In", 0.75, 0.25, 0.2436], ["Al", 0.5, 0.5, 0.2436], ["In", 0.75, 0.75, 0.2436], ["As", 0.1142, 0.375, 0.203], ["As", 0.3858, 0.125, 0.203], ["As", 0.1142, 0.875, 0.203], ["As", 0.3858, 0.625, 0.203], ["As", 0.6142, 0.375, 0.203], ["As", 0.8858, 0.125, 0.203], ["As", 0.6142, 0.875, 0.203], ["As", 0.8858, 0.625, 0.203], ["Al", 0.0, 0.25, 0.1624], ["In", 0.25, 0.0, 0.1624], ["Al", 0.0, 0.75, 0.1624], ["In", 0.25, 0.5, 0.1624], ["Al", 0.5, 0.25, 0.1624], ["In", 0.75, 0.0, 0.1624], ["Al", 0.5, 0.75, 0.1624], ["In", 0.75, 0.5, 0.1624], ["As", 0.1142, 0.125, 0.1218], ["As", 0.3858, 0.375, 0.1218], ["As", 0.1142, 0.625, 0.1218], ["As", 0.3858, 0.875, 0.1218], ["As", 0.6142, 0.125, 0.1218], ["As", 0.8858, 0.375, 0.1218], ["As", 0.6142, 0.625, 0.1218], ["As", 0.8858, 0.875, 0.1218], ["Al", 0.0036, 0.9948, 0.0827], ["In", 0.2571, 0.2457, 0.0805], ["Al", 0.9969, 0.4997, 0.0811], ["In", 0.244, 0.7568, 0.0819], ["Al", 0.4995, 0.0005, 0.0797], ["In", 0.7513, 0.2498, 0.081], ["Al", 0.4933, 0.5038, 0.0823], ["In", 0.7544, 0.7512, 0.0803], ["As", 0.1091, 0.3677, 0.0414], ["As", 0.3993, 0.1347, 0.0356], ["As", 0.0954, 0.8626, 0.0409], ["As", 0.3936, 0.6424, 0.0444], ["As", 0.6058, 0.3725, 0.0425], ["As", 0.891, 0.1195, 0.0434], ["As", 0.6175, 0.8748, 0.0405], ["As", 0.8946, 0.6276, 0.0379], ["Al", 0.0202, 0.2165, 0.0018], ["In", 0.234, 0.0073, 0.0147], ["Al", 0.013, 0.6733, 0.9793], ["In", 0.2564, 0.5032, 0.0138], ["Al", 0.5475, 0.2495, 0.9903], ["In", 0.7369, 0.0228, 0.0029], ["Al", 0.5431, 0.7502, 0.9906], ["In", 0.7295, 0.5136, 0.0066], ["O", 0.8018, 0.9606, 0.953], ["Si", 0.4388, 0.5163, 0.4922], ["O", 0.5206, 0.5126, 0.7186], ["O", 0.2464, 0.0556, 0.4807], ["Si", 0.7894, 0.2194, 0.6843], ["Nb", 0.9685, 0.3707, 0.8369], ["O", 0.6996, 0.2558, 0.4412], ["O", 0.7419, 0.9721, 0.616], ["O", 0.944, 0.2882, 0.9686], ["O", 0.8826, 0.8437, 0.4321], ["O", 0.9546, 0.9697, 0.7638], ["Si", 0.5832, 0.8545, 0.7715], ["O", 0.3658, 0.8483, 0.5086], ["O", 0.2344, 0.9365, 0.7025], ["O", 0.4506, 0.6701, 0.8098], ["Nb", 0.9509, 0.7645, 0.4773], ["O", 0.4098, 0.8167, 0.9796], ["Nb", 0.788, 0.8193, 0.935], ["Nb", 0.5483, 0.1476, 0.5126], ["Si", 0.9152, 0.6448, 0.8606], ["O", 0.6971, 0.0701, 0.8426], ["Nb", 0.1113, 0.9606, 0.7448], ["O", 0.6921, 0.2957, 0.7062], ["O", 0.1599, 0.4321, 0.8618], ["Si", 0.4588, 0.222, 0.6292], ["O", 0.2175, 0.0859, 0.5822], ["Nb", 0.145, 0.0751, 0.9296], ["O", 0.9908, 0.0107, 0.5825], ["O", 0.6342, 0.8256, 0.8119], ["O", 0.0801, 0.2244, 0.4654], ["Nb", 0.4722, 0.5199, 0.9496], ["Nb", 0.1734, 0.2296, 0.6207], ["O", 0.3965, 0.1995, 0.5203], ["O", 0.3734, 0.9076, 0.4389], ["O", 0.8189, 0.6666, 0.8928], ["O", 0.5308, 0.7143, 0.8725], ["Nb", 0.5038, 0.2994, 0.8965], ["Nb", 0.6993, 0.1031, 0.6029], ["O", 0.0033, 0.1291, 0.5244], ["O", 0.1996, 0.5331, 0.929], ["O", 0.1634, 0.7082, 0.9764], ["O", 0.0455, 0.6592, 0.8752], ["O", 0.134, 0.3377, 0.6566], ["O", 0.5716, 0.5952, 0.9841], ["Nb", 0.4138, 0.3264, 0.7981], ["O", 0.5779, 0.8582, 0.4606], ["O", 0.1727, 0.7002, 0.6903], ["O", 0.9355, 0.0662, 0.4549], ["O", 0.3283, 0.1901, 0.6366], ["Nb", 0.9136, 0.4173, 0.9414], ["O", 0.6049, 0.0755, 0.5529], ["Si", 0.156, 0.4324, 0.7638], ["O", 0.1307, 0.5609, 0.7481], ["O", 0.6917, 0.5833, 0.4238], ["O", 0.2531, 0.3557, 0.5913], ["O", 0.75, 0.4459, 0.4798], ["O", 0.3025, 0.5226, 0.4831], ["O", 0.4832, 0.671, 0.4281], ["Si", 0.1858, 0.6792, 0.7353], ["Nb", 0.5114, 0.5492, 0.8449], ["O", 0.8738, 0.4423, 0.4187], ["O", 0.662, 0.5841, 0.8392], ["O", 0.9989, 0.5345, 0.9618], ["Si", 0.9645, 0.1663, 0.4829], ["O", 0.5223, 0.4884, 0.8995], ["O", 0.2337, 0.94, 0.9519], ["Nb", 0.1382, 0.9574, 0.5778], ["O", 0.0392, 0.2281, 0.5892], ["O", 0.0218, 0.8991, 0.6958], ["O", 0.4771, 0.1381, 0.8902], ["O", 0.1351, 0.2347, 0.9167], ["O", 0.0571, 0.4046, 0.7933], ["O", 0.8012, 0.0917, 0.703], ["O", 0.8387, 0.2964, 0.8242], ["O", 0.0935, 0.1122, 0.7284], ["O", 0.4911, 0.3207, 0.6607], ["O", 0.4844, 0.6431, 0.5016], ["Si", 0.7964, 0.5226, 0.4463], ["Nb", 0.8086, 0.0253, 0.7496], ["Nb", 0.4554, 0.7653, 0.4679], ["O", 0.7674, 0.4558, 0.9533], ["Si", 0.9577, 0.14, 0.567], ["O", 0.2224, 0.3196, 0.5217], ["O", 0.1388, 0.3413, 0.7302], ["O", 0.077, 0.6706, 0.4981], ["O", 0.3045, 0.2504, 0.8249], ["Nb", 0.382, 0.768, 0.8635], ["O", 0.1178, 0.1195, 0.9824], ["O", 0.8835, 0.8199, 0.5145], ["O", 0.5019, 0.4609, 0.4574], ["O", 0.4096, 0.9144, 0.8873], ["O", 0.9153, 0.2736, 0.693], ["O", 0.4693, 0.2814, 0.5881], ["O", 0.8759, 0.6269, 0.4596], ["Nb", 0.7079, 0.7485, 0.8513], ["O", 0.3693, 0.4364, 0.9757], ["O", 0.5329, 0.3256, 0.9479], ["O", 0.719, 0.8597, 0.8865], ["O", 0.1177, 0.6237, 0.4152], ["O", 0.2525, 0.757, 0.8989], ["O", 0.3961, 0.0418, 0.8291], ["O", 0.6464, 0.2714, 0.51], ["O", 0.0684, 0.2409, 0.8456], ["O", 0.3244, 0.6649, 0.7421], ["Nb", 0.2404, 0.8958, 0.4828], ["O", 0.5368, 0.0774, 0.4671], ["Nb", 0.2053, 0.2721, 0.8714], ["O", 0.551, 0.1229, 0.6289], ["O", 0.9226, 0.7611, 0.9556], ["O", 0.9398, 0.3851, 0.8921], ["Nb", 0.2293, 0.2179, 0.4827], ["O", 0.4616, 0.9199, 0.7729], ["O", 0.0263, 0.013, 0.9123], ["O", 0.7701, 0.1437, 0.7765], ["O", 0.3043, 0.2804, 0.4448], ["O", 0.6824, 0.9249, 0.7505], ["O", 0.3935, 0.6484, 0.9397], ["O", 0.164, 0.8619, 0.6196], ["O", 0.3431, 0.3208, 0.8975], ["O", 0.1359, 0.7932, 0.7542], ["O", 0.9155, 0.5261, 0.8385], ["O", 0.4498, 0.2948, 0.7415], ["Nb", 0.0718, 0.2416, 0.6956], ["O", 0.8243, 0.159, 0.5708], ["Si", 0.7417, 0.3077, 0.479], ["Nb", 0.2803, 0.7837, 0.9519], ["O", 0.5643, 0.7346, 0.7489], ["O", 0.4655, 0.3878, 0.8457], ["Si", 0.3521, 0.9522, 0.7986], ["O", 0.1085, 0.1294, 0.6571], ["O", 0.2881, 0.4267, 0.7775], ["O", 0.8661, 0.2586, 0.4894], ["Si", 0.3881, 0.0458, 0.8739], ["Nb", 0.1864, 0.5769, 0.8843], ["O", 0.5067, 0.4821, 0.7902], ["Nb", 0.692, 0.2063, 0.8268], ["O", 0.5477, 0.232, 0.8019], ["O", 0.0789, 0.4619, 0.4543], ["O", 0.8572, 0.7379, 0.831], ["O", 0.2601, 0.0899, 0.8855], ["O", 0.1606, 0.8951, 0.5309], ["O", 0.4388, 0.4479, 0.5315], ["O", 0.0783, 0.8784, 0.4604], ["O", 0.3387, 0.6004, 0.862], ["O", 0.6596, 0.7747, 0.9596], ["O", 0.6451, 0.2873, 0.8712], ["O", 0.2383, 0.9922, 0.7771], ["Nb", 0.1662, 0.5859, 0.4661], ["Nb", 0.5417, 0.3583, 0.7076], ["O", 0.2653, 0.7377, 0.4557], ["Nb", 0.1476, 0.8503, 0.6726], ["O", 0.6332, 0.1402, 0.9825], ["Nb", 0.3561, 0.3324, 0.5543], ["Nb", 0.4637, 0.6144, 0.7598], ["O", 0.3154, 0.8396, 0.8226], ["O", 0.7622, 0.2074, 0.6418]]}, "structure_after_r2scan": {"lattice_angstrom": [[11.771, 0.0, 0.0], [0.0, 11.771, 0.0], [0.0, 0.0, 36.244]], "sites_fractional": [["Al", 0.0055, 0.9128, 0.4297], ["In", 0.2722, 0.249, 0.3872], ["Al", 0.0287, 0.479, 0.4121], ["In", 0.2398, 0.7244, 0.3928], ["Al", 0.5388, 0.9243, 0.4355], ["In", 0.7795, 0.2717, 0.3923], ["Al", 0.5722, 0.4854, 0.4274], ["In", 0.7668, 0.7321, 0.4033], ["As", 0.1139, 0.3699, 0.3616], ["As", 0.4147, 0.1059, 0.3664], ["As", 0.1068, 0.8817, 0.3689], ["As", 0.3956, 0.6108, 0.362], ["As", 0.6086, 0.3841, 0.3667], ["As", 0.9072, 0.1169, 0.3674], ["As", 0.6193, 0.8712, 0.3722], ["As", 0.9058, 0.6136, 0.3639], ["Al", 0.9941, 0.2429, 0.323], ["In", 0.2545, 0.0054, 0.3264], ["Al", 0.0001, 0.7525, 0.3249], ["In", 0.2518, 0.5038, 0.3224], ["Al", 0.5001, 0.2497, 0.3251], ["In", 0.754, 0.0058, 0.3281], ["Al", 0.4975, 0.7494, 0.3258], ["In", 0.7517, 0.5051, 0.3255], ["As", 0.1142, 0.125, 0.2842], ["As", 0.3858, 0.375, 0.2842], ["As", 0.1142, 0.625, 0.2842], ["As", 0.3858, 0.875, 0.2842], ["As", 0.6142, 0.125, 0.2842], ["As", 0.8858, 0.375, 0.2842], ["As", 0.6142, 0.625, 0.2842], ["As", 0.8858, 0.875, 0.2842], ["Al", 0.0, 0.0, 0.2436], ["In", 0.25, 0.25, 0.2436], ["Al", 0.0, 0.5, 0.2436], ["In", 0.25, 0.75, 0.2436], ["Al", 0.5, 0.0, 0.2436], ["In", 0.75, 0.25, 0.2436], ["Al", 0.5, 0.5, 0.2436], ["In", 0.75, 0.75, 0.2436], ["As", 0.1142, 0.375, 0.203], ["As", 0.3858, 0.125, 0.203], ["As", 0.1142, 0.875, 0.203], ["As", 0.3858, 0.625, 0.203], ["As", 0.6142, 0.375, 0.203], ["As", 0.8858, 0.125, 0.203], ["As", 0.6142, 0.875, 0.203], ["As", 0.8858, 0.625, 0.203], ["Al", 0.0, 0.25, 0.1624], ["In", 0.25, 0.0, 0.1624], ["Al", 0.0, 0.75, 0.1624], ["In", 0.25, 0.5, 0.1624], ["Al", 0.5, 0.25, 0.1624], ["In", 0.75, 0.0, 0.1624], ["Al", 0.5, 0.75, 0.1624], ["In", 0.75, 0.5, 0.1624], ["As", 0.1142, 0.125, 0.1218], ["As", 0.3858, 0.375, 0.1218], ["As", 0.1142, 0.625, 0.1218], ["As", 0.3858, 0.875, 0.1218], ["As", 0.6142, 0.125, 0.1218], ["As", 0.8858, 0.375, 0.1218], ["As", 0.6142, 0.625, 0.1218], ["As", 0.8858, 0.875, 0.1218], ["Al", 0.0033, 0.9953, 0.0821], ["In", 0.2543, 0.2477, 0.0806], ["Al", 0.9971, 0.4978, 0.0804], ["In", 0.2441, 0.7573, 0.0821], ["Al", 0.4983, 0.0004, 0.0806], ["In", 0.7518, 0.2497, 0.0814], ["Al", 0.4966, 0.5005, 0.0828], ["In", 0.7539, 0.7503, 0.0802], ["As", 0.1075, 0.3661, 0.039], ["As", 0.3945, 0.1323, 0.0356], ["As", 0.0921, 0.8579, 0.0404], ["As", 0.3973, 0.6398, 0.0455], ["As", 0.6037, 0.3679, 0.042], ["As", 0.8915, 0.1227, 0.0424], ["As", 0.6112, 0.8713, 0.0412], ["As", 0.8912, 0.6223, 0.0358], ["Al", 0.0178, 0.2161, 0.9983], ["In", 0.2297, 0.0032, 0.0154], ["Al", 0.0005, 0.6592, 0.9761], ["In", 0.2525, 0.5095, 0.0145], ["Al", 0.5382, 0.2407, 0.9921], ["In", 0.7308, 0.0231, 0.0059], ["Al", 0.532, 0.7377, 0.9933], ["In", 0.7293, 0.5023, 0.004], ["O", 0.7919, 0.9679, 0.9538], ["Si", 0.4581, 0.4819, 0.4982], ["O", 0.5392, 0.4514, 0.7158], ["O", 0.2728, 0.0221, 0.4797], ["Si", 0.8001, 0.1561, 0.6874], ["Nb", 0.9733, 0.3302, 0.8326], ["O", 0.7051, 0.2411, 0.4422], ["O", 0.7431, 0.9098, 0.6152], ["O", 0.9452, 0.2871, 0.9639], ["O", 0.9001, 0.8073, 0.4376], ["O", 0.972, 0.9092, 0.7657], ["Si", 0.5933, 0.7961, 0.7721], ["O", 0.3812, 0.8007, 0.5089], ["O", 0.2529, 0.8776, 0.7032], ["O", 0.4503, 0.6128, 0.8023], ["Nb", 0.9743, 0.7318, 0.4821], ["O", 0.3952, 0.794, 0.9802], ["Nb", 0.7756, 0.8251, 0.9386], ["Nb", 0.5686, 0.1066, 0.5133], ["Si", 0.9252, 0.599, 0.8496], ["O", 0.7028, 0.0393, 0.8546], ["Nb", 0.1262, 0.8999, 0.7454], ["O", 0.705, 0.236, 0.7088], ["O", 0.1633, 0.3969, 0.857], ["Si", 0.4655, 0.1641, 0.6286], ["O", 0.2281, 0.0495, 0.5803], ["Nb", 0.1364, 0.0566, 0.9294], ["O", 0.0057, 0.9621, 0.5827], ["O", 0.6435, 0.764, 0.8121], ["O", 0.101, 0.1873, 0.4691], ["Nb", 0.4712, 0.5127, 0.9459], ["Nb", 0.1817, 0.1851, 0.619], ["O", 0.418, 0.1686, 0.5181], ["O", 0.3981, 0.8726, 0.4415], ["O", 0.8259, 0.5902, 0.8814], ["O", 0.5376, 0.6742, 0.8705], ["Nb", 0.4991, 0.274, 0.898], ["Nb", 0.7049, 0.0437, 0.6041], ["O", 0.0054, 0.0837, 0.5245], ["O", 0.1923, 0.5059, 0.9246], ["O", 0.1535, 0.6859, 0.9759], ["O", 0.0495, 0.6251, 0.8668], ["O", 0.1337, 0.2846, 0.656], ["O", 0.568, 0.5853, 0.981], ["Nb", 0.4226, 0.2768, 0.7967], ["O", 0.5983, 0.8004, 0.4576], ["O", 0.1795, 0.6483, 0.6861], ["O", 0.9587, 0.0304, 0.4532], ["O", 0.3344, 0.1391, 0.6371], ["Nb", 0.9025, 0.4081, 0.9345], ["O", 0.6122, 0.0278, 0.5537], ["Si", 0.1664, 0.3751, 0.7597], ["O", 0.1405, 0.5021, 0.743], ["O", 0.7072, 0.5531, 0.4328], ["O", 0.2665, 0.308, 0.5932], ["O", 0.7733, 0.4107, 0.4863], ["O", 0.3239, 0.4943, 0.4866], ["O", 0.4851, 0.6066, 0.4318], ["Si", 0.1966, 0.6203, 0.7303], ["Nb", 0.5053, 0.5084, 0.8406], ["O", 0.8897, 0.4219, 0.4233], ["O", 0.657, 0.5334, 0.8365], ["O", 0.9832, 0.5273, 0.9542], ["Si", 0.9822, 0.1273, 0.4827], ["O", 0.516, 0.4591, 0.8975], ["O", 0.2235, 0.9224, 0.9521], ["Nb", 0.1556, 0.9158, 0.5766], ["O", 0.044, 0.1796, 0.5898], ["O", 0.0381, 0.8477, 0.6958], ["O", 0.4729, 0.1113, 0.8916], ["O", 0.1335, 0.2125, 0.9142], ["O", 0.0657, 0.3428, 0.788], ["O", 0.812, 0.0342, 0.7092], ["O", 0.8386, 0.2573, 0.8231], ["O", 0.1106, 0.0515, 0.7286], ["O", 0.5046, 0.2588, 0.6607], ["O", 0.5078, 0.6083, 0.5054], ["Si", 0.8154, 0.4942, 0.4537], ["Nb", 0.8217, 0.9636, 0.755], ["Nb", 0.4686, 0.7167, 0.4675], ["O", 0.7573, 0.4392, 0.9501], ["Si", 0.9645, 0.0884, 0.5673], ["O", 0.2411, 0.2827, 0.5229], ["O", 0.1595, 0.2794, 0.7273], ["O", 0.1042, 0.6373, 0.501], ["O", 0.3102, 0.2053, 0.8245], ["Nb", 0.3907, 0.7345, 0.875], ["O", 0.1128, 0.1112, 0.9812], ["O", 0.9165, 0.7932, 0.5202], ["O", 0.5269, 0.4132, 0.4673], ["O", 0.4092, 0.8878, 0.894], ["O", 0.927, 0.2103, 0.694], ["O", 0.479, 0.2257, 0.5882], ["O", 0.892, 0.5956, 0.4698], ["Nb", 0.7172, 0.6893, 0.8527], ["O", 0.3587, 0.4502, 0.972], ["O", 0.518, 0.3144, 0.9492], ["O", 0.731, 0.8052, 0.8879], ["O", 0.1217, 0.6038, 0.4188], ["O", 0.2372, 0.7299, 0.8998], ["O", 0.4007, 0.9968, 0.8314], ["O", 0.673, 0.2252, 0.513], ["O", 0.0694, 0.2005, 0.8447], ["O", 0.3355, 0.6032, 0.7347], ["Nb", 0.266, 0.8611, 0.481], ["O", 0.5681, 0.0291, 0.4694], ["Nb", 0.2078, 0.238, 0.8684], ["O", 0.5541, 0.0614, 0.6287], ["O", 0.9082, 0.7515, 0.9536], ["O", 0.9394, 0.3654, 0.8855], ["Nb", 0.2539, 0.1839, 0.4822], ["O", 0.4754, 0.8685, 0.7756], ["O", 0.0152, 0.9968, 0.913], ["O", 0.7797, 0.0709, 0.7858], ["O", 0.3163, 0.2566, 0.4442], ["O", 0.6951, 0.8656, 0.7519], ["O", 0.403, 0.65, 0.9305], ["O", 0.1851, 0.8229, 0.6188], ["O", 0.339, 0.2923, 0.897], ["O", 0.1503, 0.7316, 0.752], ["O", 0.937, 0.4882, 0.824], ["O", 0.4619, 0.2354, 0.7418], ["Nb", 0.0839, 0.1789, 0.6947], ["O", 0.8311, 0.1038, 0.5734], ["Si", 0.7588, 0.2742, 0.4807], ["Nb", 0.2681, 0.7681, 0.9513], ["O", 0.5723, 0.6821, 0.7465], ["O", 0.4615, 0.3486, 0.8447], ["Si", 0.3668, 0.8981, 0.8021], ["O", 0.1236, 0.0744, 0.6564], ["O", 0.297, 0.3742, 0.7752], ["O", 0.8832, 0.2195, 0.4863], ["Si", 0.3869, 0.015, 0.8759], ["Nb", 0.1868, 0.5436, 0.8792], ["O", 0.5145, 0.4262, 0.7872], ["Nb", 0.6967, 0.1661, 0.8321], ["O", 0.5551, 0.1838, 0.805], ["O", 0.102, 0.4322, 0.4545], ["O", 0.8594, 0.6995, 0.8258], ["O", 0.2572, 0.0594, 0.8854], ["O", 0.1839, 0.8623, 0.5302], ["O", 0.4516, 0.4171, 0.5385], ["O", 0.1024, 0.8418, 0.4615], ["O", 0.342, 0.5716, 0.8611], ["O", 0.6487, 0.7765, 0.9633], ["O", 0.6421, 0.259, 0.8731], ["O", 0.2511, 0.9272, 0.7795], ["Nb", 0.1881, 0.5557, 0.4673], ["Nb", 0.5547, 0.2965, 0.7073], ["O", 0.2857, 0.7036, 0.4536], ["Nb", 0.1634, 0.8027, 0.6711], ["O", 0.6281, 0.136, 0.9824], ["Nb", 0.3703, 0.292, 0.5553], ["Nb", 0.4739, 0.5578, 0.7544], ["O", 0.3434, 0.7891, 0.8291], ["O", 0.7675, 0.1382, 0.6455]]}, "definitions": "The barrier for holes is the channel's valence edge less the insulator's, and that for electrons is the insulator's conduction edge less the channel's. By our own rule, the glass's valence edge passes over one filled level for every 20 anions, which in oxides usually puts it 0.2 to 0.7 eV under the highest, and with nitrogen can put it further. Its conduction edge passes over up to as many empty levels that are spread over fewer than ten atoms.", "run_times": ["r²SCAN and HSE06 on the channel's crystal in our DFT code (8 atoms): 322 s on 16 vCPUs (Intel Xeon).", "melt, quench and vibrations of the glass with PET-MAD, 6 runs (104 atoms): 1,826 to 2,383 s each on 4 vCPUs (AMD EPYC, Intel Xeon).", "r²SCAN relaxation of the glass in our DFT code, 6 runs (104 atoms): 190 to 416 s each on 16 vCPUs (AMD EPYC).", "levels of the glass in our DFT code, once with HSE06 and twice with dielectric-dependent PBE0, 6 runs (104 atoms): 345 to 528 s each on 16 vCPUs (AMD EPYC).", "melt and quench of the insulator on the channel with PET-MAD, 10 runs (244 atoms): 637 to 1,493 s each on 16 vCPUs (AMD EPYC, Intel Xeon).", "r²SCAN relaxation of the stack in our DFT code, 10 runs (244 atoms): 249 to 1,093 s each on 16 vCPUs (AMD EPYC, Intel Xeon)."]}